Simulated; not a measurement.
{"formula": "MnSbO", "space_group": "P4/nmm", "property": "magnetic ordering temperature, exchange couplings and magnons", "method": {"name": "r²SCAN linear response, with a classical Monte Carlo", "program": "The DFT code and UppASD 6.0.2"}, "notes": ["These values belong to the calculated collinear order, which may well not be the real one, and another order would have others.", "The spins are turned slightly, with all the electrons free to relax, and the energy is mapped on E = −Σ J e·e over pairs of unit vectors, so a positive J favours parallel spins.", "The Curie–Weiss temperature is much rougher than an ordering temperature, and can have the wrong sign where couplings compete.", "A coupling's neighbours are the number of such pairs that an atom of its first site has, on average.", "The values leave out spin–orbit coupling.", "The remaining notes are on the crystal's structure and ground state.", "Without a U, r²SCAN+rVV10 can turn an insulating oxide or halide with moments into a metal.", "r²SCAN+rVV10 can give a metal moments that are too large, or that the real one lacks, and can choose the wrong order.", "r²SCAN's large moments on Mn made several metals' volumes over 5% too large in our tests."], "caution": "Some of these results are doubtful; see the notes after them.", "values": {"neel_temperature_K": 424, "mean_field_temperature_K": 541, "curie_weiss_temperature_K": 81, "model_keeps_the_order": true, "magnon_bandwidth_meV": 86, "fastest_magnon_speed_km_per_s": 16, "mean_spins_with_what_they_induce_μB": {"Mn": 4.48}, "chief_couplings": [{"pair": "Mn–Mn", "distance_Å": 2.9, "neighbours": 4, "spins": "opposed", "J_meV": -12.8}, {"pair": "Mn–Mn", "distance_Å": 3.97, "neighbours": 4, "spins": "parallel", "J_meV": 14.1}, {"pair": "Mn–Mn", "distance_Å": 5.61, "neighbours": 4, "spins": "parallel", "J_meV": 3.1}, {"pair": "Mn–Mn", "distance_Å": 6.32, "neighbours": 8, "spins": "opposed", "J_meV": -0.6}, {"pair": "Mn–Mn", "distance_Å": 7.22, "neighbours": 4, "spins": "parallel", "J_meV": 2.8}, {"pair": "Mn–Mn", "distance_Å": 8.38, "neighbours": 8, "spins": "opposed", "J_meV": -0.49}]}, "structure": {"origin_choice": 2, "cell": {"a": 3.969, "c": 7.384}, "sites": [["Mn", "2c", 0.25, 0.25, 0.0497], ["Sb", "2c", 0.25, 0.25, 0.4343], ["O", "2a", 0.75, 0.25, 0]], "relaxed_in": "r²SCAN+rVV10", "starting_structure": "a calculated one, made by putting other elements into a structure from the Materials Project or the Crystallography Open Database and relaxing it with the learned potential PET-OMat"}, "ground_state": {"method": "r²SCAN+rVV10", "program": "dft", "energy_above_hull_meV_per_atom": 142, "magnetic_order": "antiferromagnetic"}, "notes_on_the_results": {"notes": ["An oxide or a halide without a gap is often a false metal, whose couplings can be far from the real crystal's.", "In this calculation it is a metal.", "All of one atom's couplings add up to: Mn +140 meV. In such a sum each counts as positive where it favours this order. The model fades them out between 12 and 24 Å, and each sum is of the faded ones, though the chief couplings are given whole. In the model, parallel spins lie 59 meV per spin above this order, with the structure held.", "In the model this order is stable against every small turn, so no spiral, canting or other order lies lower.", "The magnons are from linear spin-wave theory without anisotropy. The higher magnons would be broadened by the electrons' spin flips.", "The response is on a k-mesh of 400 points, with a smearing of 0.1 eV.", "A metal's distant couplings converge slowly. In our test on 142 metals of up to 16 atoms, by the force theorem, a k-mesh 1.5 times as fine, with the couplings faded out by 36 Å, changed the mean-field temperature by a median 1%. It changed those stiffnesses and magnon speeds that we would give as values by a median 3%, and one in ten by over 14%, and it reversed the order's stability against small turns in 9 of the metals.", "The remaining notes are on the crystal's structure and ground state.", "The crystal's relaxation moved far from the starting structure.", "The crystal's relaxation began in space group Pmn2_1 with 6 atoms in the primitive cell, and ended within 0.03 Å of the higher symmetry of space group P4/nmm.", "The crystal's strongest bonds, judged by their lengths, formed layers before its relaxation, and now form a three-dimensional network."]}, "run_times": {"this_property": ["r²SCAN single point (12 atoms, 64 k-points, spin-polarised, light settings): 18 s on 4 vCPUs (AMD EPYC).", "r²SCAN single point with exchange couplings (12 atoms, 400 k-points, spin-polarised): 15 min on 16 vCPUs (Intel Xeon).", "UppASD, classical Heisenberg Monte Carlo temperature scan with the model's ground state and spin waves (4 spins and 2,004 couplings per cell, supercells of some thousands of spins): 7.6 min on 2 vCPUs (AMD EPYC).", "Together these used 4.1 vCPU-hours."]}}